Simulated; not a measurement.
{"formula": "La7CoBr12", "space_group": "R-3", "property": "altermagnetism and spin splitting", "method": {"name": "r²SCAN+rVV10", "program": "dft", "known_error": "Its classing of a given order agreed with a second analysis for all 137 antiferromagnets in our tests, so it is as sure as the calculated order and structure."}, "notes": ["These values belong to the calculated collinear order, which may well not be the real one, and another order would have others.", "The remaining notes are on the crystal's structure and ground state.", "Without a U, the gap in r²SCAN+rVV10 of a compound with moments on an open d shell can be several times too narrow.", "r²SCAN+rVV10 can choose the wrong magnetic order, or give one to a crystal that really has none."], "caution": "The crystal's structure or ground state is in some doubt; see the notes after the results.", "structure": {"cell": {"a": 15.274, "c": 10.161}, "sites": [["La", "3a", 0, 0, 0], ["La", "18f", 0.0421, 0.1629, 0.3375], ["Co", "3b", 0, 0, 0.5], ["Br", "18f", 0.0259, 0.5883, 0.1615], ["Br", "18f", 0.05, 0.1912, 0.849]], "relaxed_in": "r²SCAN+rVV10", "starting_structure": "a calculated one from the Alexandria database"}, "values": {"is_altermagnet": false, "largest_spin_moment_within_a_sphere_μB": 0.91}, "ground_state": {"method": "r²SCAN+rVV10", "program": "dft", "energy_above_hull_meV_per_atom": 28, "magnetic_order": "antiferromagnetic", "kind_of_order_is_decided_in_this_method": false}, "notes_on_the_results": {"notes": ["In the calculated order, spins are opposed in 1/3 of the Co–Co pairs at 9.45 Å and in all at 10.16 Å. The real crystal's pattern can be another.", "It isn't an altermagnet, since a translation takes one spin's atoms to the other's, which makes the two spins' bands the same at every k-point. None of the orders that were searched is one.", "The remaining notes are on the crystal's structure and ground state.", "A distortion to a lower symmetry strains the crystal by up to 1.2% and shifts atoms by up to 0.08 Å, which is averaged out in the structure that is given."]}}